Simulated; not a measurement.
{"formula": "Ni2IrZn", "space_group": "Cm", "property": "orbital make-up of the electronic states", "method": {"name": "r²SCAN, with Löwdin's projections of the states", "program": "our DFT code", "known_error": "In our tests on 61 crystals, our DFT code and VASP agreed within 0.05 eV on a centre and 1 point on a share nine times in ten, but another choice of orbitals often changes a share by 10 to 60% of itself, and typically moves a centre by 0.1 eV, or by 0.3 for an early metal's d and 0.7 for a metal's p."}, "notes": ["Our DFT code projects the states on free atoms' orbitals, made orthogonal by Löwdin's method, and our own script averages over energy, so counts and shares are approximate.", "A shell's centre is the mean energy of the middle 80% of its filled states, over all its element's atoms, and its marks are the means around their 10% and 90% points. Its count includes its share of the bonds, so a formally empty shell has one too.", "In our tests against measurement (in arXiv:1505.05245 and arXiv:2007.11150), r²SCAN put the d states of Zn and Cd 1.6 to 3.2 eV too high.", "Energies are from the Fermi level, and states are counted down to −12 eV, or −17 for Zn 3d. A shell may have gaps between its marks, so its centre is a mean and needn't be a level. Weight in a distant band can pull a mark far out, and the centre too.", "Densities of states are of both spins, and are converged to about 5%, except beside narrow peaks and in dips. Those at the Fermi level are averaged over about 0.1 eV, so beside a steep edge they take in its tail.", "The rest of the states lies in shells that aren't named, such as most elements' outer s, or in no orbital, as between the atoms. Most metals' empty p shells aren't projected on, so their neighbours' counts and shares take in part of that weight.", "These states are calculated without spin–orbit coupling, which would split Ir 5d.", "The remaining notes are on the crystal's structure and ground state.", "r²SCAN can give a metal moments that are too large, or that the real one lacks, and can choose the wrong order."], "caution": "The crystal's structure or ground state is in some doubt; see the notes after the results.", "structure": {"cell": {"a": 8.504, "b": 2.634, "c": 4.418, "beta": 101.3}, "sites": [["Ni", "2a", 0, 0, 0], ["Ni", "2a", 0.2523, 0, 0.7427], ["Ir", "2a", 0.5042, 0, 0.5133], ["Zn", "2a", 0.7487, 0, 0.2295]], "relaxed_in": "r²SCAN", "starting_structure": "a calculated one from the Alexandria database"}, "values": {"filled_shells": {"Ni 3d": {"electrons_per_atom": 8.9, "centre_eV": -1.95, "lower_mark_eV": -4.0, "upper_mark_eV": -0.6}, "Ir 5d": {"electrons_per_atom": 8.2, "centre_eV": -3.38, "lower_mark_eV": -5.9, "upper_mark_eV": -0.6}, "Zn 3d": {"electrons_per_atom": 10.0, "centre_eV": -7.47, "lower_mark_eV": -7.9, "upper_mark_eV": -6.5}}, "states_at_the_fermi_level_per_eV_per_atom": 0.76, "mean_states_per_eV_per_atom_in_ranges_from_the_fermi_level": {"−1.5 to 0 eV": 1.53, "−0.3 to 0 eV": 0.85, "0 to 0.3 eV": 0.67, "0 to 1.5 eV": 0.55}, "shares_at_the_fermi_level_percent": {"Ni 3d": 52, "Ir 5d": 38, "the rest": 10}, "states_at_the_fermi_level_per_eV_per_atom_of_its_element": {"Ni 3d": 0.78, "Ir 5d": 1.14, "Zn 3d": 0.013}}, "ground_state": {"method": "r²SCAN", "program": "our DFT code", "energy_above_hull_meV_per_atom": 36, "magnetic_order": "antiferromagnetic"}, "notes_on_the_results": {"notes": ["Within 1.5 eV of the Fermi level the density of states, per eV and atom and averaged over about 0.1 eV, is highest (2.05) at −1.15 eV. Within 1.5 eV of the Fermi level it is lowest (0.32) at the upper end of that range.", "The remaining notes are on the crystal's structure and ground state.", "Another structure of this formula, one from Alexandria in space group Cmmm, lies 25 meV per atom below the crystal."]}, "run_times": {"this_property": ["Our DFT code, r²SCAN single point with density of states (8 atoms, 784 k-points, 5,408-point k-mesh for the density of states, spin-polarised): 2.4 min on 16 vCPUs (Intel Xeon)."]}}